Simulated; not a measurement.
{"formula": "BaHf15O31", "space_group": "P1", "property": "band gap", "method": {"name": "HSE06, without phonons or spin–orbit coupling, but for the values that name the coupling", "program": "dft", "known_error": "In our tests on crystals other than halides to which it gave 4 to 6 eV, HSE06 missed 14 measured band gaps by 0.4 eV on average, nearly always too narrow, and 28 edges of absorption by as much, either way."}, "notes": ["Whether the gap is direct is left open, since the calculated cell is nearly 4 copies of a smaller one, whose bands it folds together.", "The change that spin–orbit coupling makes to the gap is from HSE06 made self-consistent with it."], "values": {"band_gap_eV": 5.61, "gap_type": null, "least_direct_gap_eV": null, "band_gap_with_spin_orbit_eV": 5.6}, "structure": {"cell": {"a": 7.297, "b": 7.294, "c": 10.244, "alpha": 89.67, "beta": 89.97, "gamma": 86.94}, "sites": [["Ba", "1a", -0.0035, 0.0024, -0.0018], ["Hf", "1a", 0.1939, 0.2904, 0.731], ["Hf", "1a", 0.1944, 0.3009, 0.2361], ["Hf", "1a", 0.2117, 0.772, 0.7283], ["Hf", "1a", 0.2286, 0.7744, 0.2589], ["Hf", "1a", 0.4672, 0.5878, 0.9839], ["Hf", "1a", 0.4864, 0.5786, 0.4919], ["Hf", "1a", 0.4953, 0.0716, 0.9864], ["Hf", "1a", 0.5003, 0.0709, 0.4863], ["Hf", "1a", 0.6907, 0.8021, 0.7413], ["Hf", "1a", 0.6955, 0.7987, 0.2404], ["Hf", "1a", 0.713, 0.2826, 0.2365], ["Hf", "1a", 0.7134, 0.2757, 0.7396], ["Hf", "1a", 0.9802, 0.5244, 0.9791], ["Hf", "1a", 0.9799, 0.0814, 0.4878], ["Hf", "1a", 0.9933, 0.5588, 0.486], ["O", "1a", 0.0732, 0.8232, 0.5426], ["O", "1a", 0.1253, 0.033, 0.2941], ["O", "1a", 0.134, 0.028, 0.7658], ["O", "1a", 0.1963, 0.5688, 0.1113], ["O", "1a", 0.2298, 0.5248, 0.6113], ["O", "1a", 0.2413, 0.5397, 0.8663], ["O", "1a", 0.2457, 0.1573, 0.542], ["O", "1a", 0.2553, 0.5389, 0.3664], ["O", "1a", 0.2662, 0.1784, 0.0636], ["O", "1a", 0.4282, 0.8127, 0.1155], ["O", "1a", 0.4437, 0.837, 0.8658], ["O", "1a", 0.4432, 0.2248, 0.8082], ["O", "1a", 0.4474, 0.2199, 0.3125], ["O", "1a", 0.4468, 0.8139, 0.6144], ["O", "1a", 0.4606, 0.8357, 0.3682], ["O", "1a", 0.5654, 0.3301, 0.5621], ["O", "1a", 0.5693, 0.3514, 0.0596], ["O", "1a", 0.6297, 0.5363, 0.3116], ["O", "1a", 0.632, 0.5362, 0.8134], ["O", "1a", 0.6945, 0.0351, 0.1261], ["O", "1a", 0.7256, 0.0402, 0.8564], ["O", "1a", 0.7368, 0.0269, 0.6121], ["O", "1a", 0.748, 0.6497, 0.56], ["O", "1a", 0.7521, 0.0458, 0.3649], ["O", "1a", 0.7618, 0.678, 0.0558], ["O", "1a", 0.9379, 0.3265, 0.1186], ["O", "1a", 0.9389, 0.3179, 0.6084], ["O", "1a", 0.9476, 0.7213, 0.8133], ["O", "1a", 0.9507, 0.718, 0.303], ["O", "1a", 0.9569, 0.3225, 0.8525], ["O", "1a", 0.9612, 0.3329, 0.363]], "relaxed_in": "r²SCAN", "starting_structure": "a calculated one from the Open Quantum Materials Database"}, "ground_state": {"method": "r²SCAN", "program": "dft", "energy_above_hull_meV_per_atom": 84, "band_gap_eV": 4.56, "band_gap_with_spin_orbit_eV": 4.53, "magnetic_order": "none"}, "run_times": {"this_property": ["HSE06 single point with band energies, 2 runs (47 atoms): 76 s (8 k-points, bands at 1 k-point) and 2.7 min (12 k-points, bands at 7 k-points) on 32 vCPUs (Intel Xeon).", "HSE06+SOC single point with band energies (47 atoms, 8 k-points, bands at 1 k-point): 7.5 min on 32 vCPUs (Intel Xeon).", "Together these used 6.1 vCPU-hours."]}}